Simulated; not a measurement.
{"formula": "Ba2GeBr6", "space_group": "P2_1/c", "property": "relaxed structure and formation energy", "method": {"name": "r²SCAN+rVV10", "program": "dft"}, "notes": ["A learned potential took the relaxation's first steps, and DFT finished it. No distortion of lower symmetry was looked for, except any that an order of spins or orbitals brings, so the crystal may be unstable against one.", "The hull is built from a list of measured and predicted phases of these elements, in the same method. Most of those were relaxed by a learned potential and then loosely by DFT, which in a few left the potential's cell as it was.", "A label such as Br1 counts that element's sites, in the structure's order.", "The formation energy is relative to bcc Ba, diamond Ge and solid Br₂.", "Our list of phases has no other structure of this formula, so none was compared.", "The gap of a halide in r²SCAN+rVV10 is typically 25 to 35% too narrow, by our tests."], "values": {"formation_energy_eV_per_atom": -1.88, "energy_above_hull_meV_per_atom": 12, "cohesive_energy_eV_per_atom": 3.81, "band_gap_eV": 3.26, "gap_is_direct": false, "least_direct_gap_eV": 3.36, "density_g_per_cm3": 4.65, "volume_Å3_per_atom": 32.8, "magnetic_order": "none", "dimensions_of_bonding": 3, "is_polar": false, "nearest_neighbours_Å": {"Ge–Br": 2.77, "Ba–Br": 3.25}, "neighbours": {"Ba": "9 Br (8 at 3.25 to 3.45 and 1 at 3.98 Å)", "Ge": "6 Br (2 at 2.77, 2 at 2.80 and 2 at 2.82 Å) [GeBr₆ octahedron, angles 84 to 96°]", "Br1": "1 Ge at 2.77 Å and 3 Ba (1 at 3.25, 1 at 3.28 and 1 at 3.98 Å)", "Br2": "1 Ge at 2.82 Å and 3 Ba (1 at 3.32, 1 at 3.38 and 1 at 3.41 Å)", "Br3": "1 Ge at 2.80 Å and 3 Ba (1 at 3.25, 1 at 3.33 and 1 at 3.45 Å)"}, "lowest_mixture_of_other_formulas": [{"formula": "BaBr2", "space_group": "Pnma", "share_of_atoms": 0.667, "formation_energy_eV_per_atom": -2.556, "structure_is_from": "the Materials Project"}, {"formula": "GeBr2", "space_group": "P2_1/c", "share_of_atoms": 0.333, "formation_energy_eV_per_atom": -0.563, "structure_is_from": "the Materials Project"}], "energy_above_that_mixture_meV_per_atom": 12}, "structure": {"cell": {"a": 6.889, "b": 8.454, "c": 12.114, "beta": 123.19}, "sites": [["Ba", "4e", 0.2892, 0.1102, 0.7429], ["Ge", "2a", 0, 0, 0], ["Br", "4e", 0.1648, 0.0246, 0.2652], ["Br", "4e", 0.2067, 0.6981, 0.0526], ["Br", "4e", 0.3919, 0.1689, 0.0524]], "relaxed_in": "r²SCAN+rVV10", "before_relaxation": {"source": "a calculated one from the Alexandria database", "space_group": "P2_1/c", "cell": {"a": 7.265, "b": 8.527, "c": 12.455, "beta": 124.2}, "sites": [["Ba", "4e", 0.2807, 0.11, 0.7453], ["Ge", "2a", 0, 0, 0], ["Br", "4e", 0.1479, 0.0293, 0.2607], ["Br", "4e", 0.2114, 0.7004, 0.0554], ["Br", "4e", 0.3814, 0.1655, 0.0558]]}}, "notes_on_the_results": {"notes": ["Through its 9 Br, Ba shares faces with 2 Ba and 2 Ge, edges with 2 Ba and 1 Ge, and corners with 8 Ba and 1 Ge. Through its 6 Br, Ge shares faces with 4 Ba, edges with 2 Ba, and corners with 2 Ba.", "The relaxed crystal is itself among the listed phases, one from Alexandria.", "No moments survive from a start with parallel spins.", "The band gap is indirect, from Γ to the zone-boundary point k = (0.5, 0, 0). The least direct gap lies at Γ. Here k is in the reciprocal axes of the conventional cell."], "on_the_method": {"known_error": "On compounds with a large volume per atom in our tests, it missed measured formation enthalpies by 0.06 eV per atom and volumes by 1.7% on average. Its competing phases and elements may have used any of our builds. Put on one zero, their energies agreed within 0.13 meV per atom in nine of ten, but about one magnetic run in fifty ended in another state."}}, "run_times": {"relaxation_and_ground_state": ["The learned potential PET-MAD, first guess at the structure, which DFT may not use (18 atoms): 12 s on 4 vCPUs (AMD EPYC).", "r²SCAN+rVV10 single point, 2 runs (18 atoms): 8 s (72 k-points) and 12 s (16 k-points, spin-polarised) on 16 vCPUs.", "r²SCAN+rVV10 relaxation (18 atoms, 16 k-points, 5 steps): 17 s on 16 vCPUs (Intel Xeon).", "r²SCAN+rVV10 single point with band energies, 2 runs (18 atoms, 24 k-points): 5 s (bands at 20 k-points) and 17 s (bands at 54 k-points) on 16 vCPUs.", "Together these used 17 vCPU-minutes."]}}